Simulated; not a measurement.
{"formula": "C11H12O7S", "space_group": "P2_1/m", "property": "effective masses", "method": {"name": "r²SCAN+rVV10 without spin–orbit coupling or phonons, as the bare bands' conductivity masses, averaged over each edge's carriers at 300 K", "program": "The DFT code and BoltzTraP2 26.3.1"}, "notes": ["A carrier's mass is the harmonic mean over directions.", "The distance to the next band is the least at one k-point, among the states within 0.1 eV of the edge.", "A density-of-states mass gives the effective density of states at 300 K, and can lie under the conductivity mass where a band isn't parabolic.", "Values are capped at 50 mₑ. A heavier mass is only rough, and the interpolation's noise can make it far too light.", "Coordinates of k are in the reciprocal axes of the conventional cell.", "The remaining notes are on the crystal's structure and ground state.", "In a crystal of molecules, the gap in r²SCAN+rVV10 was typically 35 to 45% narrower than by G₀W₀ in our tests."], "caution": "Some of these results are doubtful; see the notes after them.", "values": {"electron_mass_mₑ": 2.3, "electron_masses_by_direction_mₑ": {"along b": 1.4, "along a": 1.8, "normal to the ab plane": "over 50"}, "electron_density_of_states_mass_mₑ": 2.9, "effective_density_of_conduction_states_at_300_K_per_cm3": 1.2e+20, "conduction_bottom_at": "zone-boundary point k = (0, 0, 0.5)", "distance_to_the_next_conduction_band_eV": 0.37, "hole_mass_mₑ": 41, "hole_masses_by_direction_mₑ": {"at 14° from c": 36, "at 14° from the normal to the bc plane": 42, "along b": 48}, "hole_density_of_states_mass_mₑ": 21, "effective_density_of_valence_states_at_300_K_per_cm3": 2.4e+21, "valence_top_at": "near k = (0.37, 0.13, −0.28)", "distance_to_the_next_valence_band_eV": 0.0}, "structure": {"cell": {"a": 8.612, "b": 6.501, "c": 10.589, "beta": 96.73}, "sites": [["C", "2e", 0.0164, 0.25, 0.2926], ["C", "2e", 0.0821, 0.25, 0.5285], ["C", "2e", 0.1317, 0.25, 0.4078], ["C", "2e", 0.1473, 0.25, 0.7667], ["C", "2e", 0.1934, 0.25, 0.6357], ["C", "2e", 0.2904, 0.25, 0.3946], ["C", "2e", 0.3519, 0.25, 0.6214], ["C", "2e", 0.4012, 0.25, 0.5012], ["C", "2e", 0.571, 0.25, 0.4877], ["C", "4f", 0.3651, 0.5436, 0.1146], ["H", "2e", -0.0058, 0.25, 0.111], ["H", "2e", 0.3282, 0.25, 0.3011], ["H", "2e", 0.4375, 0.25, 0.7045], ["H", "2e", 0.7116, 0.25, 0.3596], ["H", "2e", 0.9582, 0.25, 0.5392], ["H", "2e", 0.9644, 0.25, 0.8566], ["H", "4f", 0.3221, 0.5656, 0.2066], ["H", "4f", 0.3186, 0.0961, 0.0681], ["H", "4f", 0.4928, 0.5446, 0.1243], ["O", "2e", -0.0058, 0.25, 0.7679], ["O", "2e", 0.0797, 0.25, 0.1856], ["O", "2e", 0.2421, 0.25, 0.8623], ["O", "2e", 0.5977, 0.25, 0.3668], ["O", "2e", 0.6733, 0.25, 0.5774], ["O", "2e", 0.8743, 0.25, 0.2947], ["O", "2e", 0.8814, 0.25, 0.9867], ["S", "2e", 0.7038, 0.25, 0.9881]], "relaxed_in": "r²SCAN+rVV10", "starting_structure": "a measured one from the Crystallography Open Database"}, "ground_state": {"method": "r²SCAN+rVV10", "program": "dft", "energy_above_hull_meV_per_atom": 168, "magnetic_order": "none"}, "notes_on_the_results": {"notes": ["Electrons, whose edge lies at the zone-boundary point k = (0, 0, 0.5): 1.37 mₑ along b, 1.82 along a and 130 normal to the ab plane, with a harmonic mean of 2.33. Their density-of-states mass, with all bands and valleys, is 2.89 mₑ. At the edge's own wavevector, the next band lies 0.50 eV higher. Among the states within 0.1 eV of the edge, that vertical distance falls to about 0.37 eV.", "HSE06 puts the valence top at zone-boundary point k = (0.5, 0, −0.5), so the holes' masses may differ from these.", "The remaining notes are on the crystal's structure and ground state.", "Its volume ends 8% smaller than in the measured structure from which it began. The calculation leaves out thermal and zero-point expansion."], "on_the_method": {"known_error": "We have no test on crystals of molecules or on bands as narrow as its holes', whose masses depend strongly on the functional, and whose real carriers often hop as small polarons."}}, "run_times": {"this_property": ["r²SCAN+rVV10 single point with band energies, 6 runs (62 atoms, 18 k-points): from 8 s (bands at 1 k-point) to 81 s (bands at 320 k-points) on 16 vCPUs (Intel Xeon), summing to 5.1 min.", "BoltzTraP2, band interpolation and Boltzmann transport (62 atoms, 11 bands, 348 irreducible k-points): 5 s on 4 vCPUs (Intel Xeon).", "Together these used 82 vCPU-minutes."]}}